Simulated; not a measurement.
{"formula": "Ba2GaGeN", "space_group": "P2_1/m", "property": "surface energy and work function", "of": {"face": "(0 0 1)", "termination": "Ba, with Ge at 0.74 Å beneath it as cut"}, "method": {"name": "r²SCAN+rVV10 on a slab", "program": "dft", "known_error": "In our r²SCAN tests, work functions were 0.2 eV too low on average and up to 0.7 (37 faces of 16 crystals), and five elements' mean surface energies within 21% of measurement; compounds' are untested."}, "notes": ["The surface stress is rough: in our test on one face of a metal, it went from 0.8 to 1.9 N/m with the mesh and the thickness.", "The cut breaks 13.2 Ba–Ge (3.51 Å) and 6.6 Ba–Ga (3.56 Å) bonds per nm², for the two new faces together.", "The slab is bare and stoichiometric. A learned potential (PET-OMat) chose its cut and starting positions, from which r²SCAN+rVV10 relaxed it. A reconstruction may have been missed, and no other thickness was tried."], "caution": "The crystal's structure or ground state is in some doubt; see the notes after the results.", "structure": {"cell": {"a": 7.246, "b": 4.184, "c": 9.265, "beta": 108.86}, "sites": [["Ba", "2e", 0.1887, 0.25, 0.3819], ["Ba", "2e", 0.2033, 0.25, 0.9609], ["Ga", "2e", 0.5398, 0.25, 0.754], ["Ge", "2e", 0.6575, 0.25, 0.297], ["N", "2e", 0.8146, 0.25, 0.8281]], "relaxed_in": "r²SCAN+rVV10", "starting_structure": "a measured one from the Crystallography Open Database", "slab": {"atoms": 20, "thickness_A": 17.5, "surface_cell": {"a": 4.18, "b": 7.25, "gamma": 90.0}}}, "values": {"surface_energy_J_per_m2": 0.66, "work_function_eV": 2.21, "tensile_surface_stress_averaged_over_directions_N_per_m": 0.6, "outer_atoms_move_out_from_slab_middle_A": {"Ba": -0.08}}, "ground_state": {"method": "r²SCAN+rVV10", "program": "dft", "energy_above_hull_meV_per_atom": 0, "magnetic_order": "none"}, "notes_on_the_results": {"notes": ["The slab has a gap of 0.16 eV, at whose middle the Fermi level is taken.", "The remaining notes are on the crystal's structure and ground state.", "In r²SCAN+rVV10, a gap as narrow as this crystal's is often half the real one, or less."]}, "run_times": {"this_property": ["The learned potential PET-OMat, first guess at the structure, which DFT may not use (10 atoms): 10 s on 4 vCPUs (AMD EPYC).", "The learned potential PET-OMat, screening and relaxations of candidate slabs, 3 runs (at most 128 atoms): from 30 s (1 face) to 3.3 min (14 faces) on 16 vCPUs (Intel Xeon), summing to 4.7 min.", "r²SCAN+rVV10 relaxation in a fixed cell, 3 runs (20 atoms, cell with vacuum): from 22 s (36 k-points, 4 steps) to 47 s (36 k-points, 7 steps) on 16 vCPUs (AMD EPYC), summing to 99 s.", "r²SCAN+rVV10 single point, 6 runs: from 15 s (10 atoms, 832 k-points) to 34 s (20 atoms, 104 k-points, cell with vacuum) on 16 vCPUs (AMD EPYC), summing to 2.4 min.", "r²SCAN+rVV10 single point with band energies, 3 runs (20 atoms, cell with vacuum): from 42 s to 57 s (both of those: 78 k-points, bands at 21 k-points) on 16 vCPUs (AMD EPYC), summing to 2.5 min.", "Together these used 3.0 vCPU-hours.", "These runs were for 3 cuts of its faces together."]}}